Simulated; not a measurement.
{"series": "Dopants on 12.5% of the W sites of 2H-WSe₂ (2.0×10²¹ cm⁻³)", "what_changes": "the dopant", "about": "These values are gathered from the members' own records, and the series may have further members that aren't given here. A pair of members is compared in the methods that have both. The methods disagree on it if two put it in opposite orders, each by more than any stated margin, and it's otherwise too close to tell if one is within that margin. Signs are counted likewise. A percentage is null where the mean size is within the margin. Agreement between methods doesn't show that they're right.", "quantities": [{"quantity": "free electrons for each dopant, with holes negative", "methods_and_checks": ["Plane-wave PAW calculations in VASP 6.6.1 (our patched build) of ordered supercells with the undoped lattice, on r²SCAN's structures (with rVV10 in a layered host), with no spin–orbit coupling. Our own script unfolds their bands onto the host's."], "members": [{"member": "Ti", "note": "In r²SCAN, TASK and LAK its carriers are neither clearly free nor clearly bound. In HSE06, r²SCAN, TASK and LAK a band edge isn't well defined.", "HSE06": 0.0}, {"member": "V", "note": "In HSE06 and TASK it has a moment. In HSE06 a band edge isn't well defined. In r²SCAN and LAK it mixes so much with the band that its mass is rough.", "HSE06": 0.0, "r²SCAN": -1.0, "TASK": -1.0, "LAK": -1.0}, {"member": "Nb", "HSE06": -1.0, "r²SCAN": -1.0, "TASK": -1.0, "LAK": -1.0}, {"member": "Ta", "HSE06": -1.0, "r²SCAN": -1.0, "TASK": -1.0, "LAK": -1.0}, {"member": "Re", "note": "It lowers its site's symmetry to the point group mm2. Another site or form lies close, and the other methods might prefer it. In HSE06 and LAK it has a moment. In HSE06, r²SCAN, TASK and LAK its carriers are neither clearly free nor clearly bound. In HSE06, r²SCAN, TASK and LAK a band edge isn't well defined."}], "agreement": {"margin": 0.15, "all methods": {"on_each_member's_sign": {"agree": 2, "disagree": 0, "too_close_to_tell": 1}, "on_each_pair's_order": {"agree": 0, "disagree": 0, "too_close_to_tell": 3}}, "r²SCAN against HSE06": {"on_each_member's_sign": {"agree": 2, "disagree": 0, "too_close_to_tell": 1}, "on_each_pair's_order": {"agree": 0, "disagree": 0, "too_close_to_tell": 3}, "mean_difference": -0.333, "mean_absolute_difference_as_percent_of_the_mean_size": 50.0, "mean_absolute_difference_in_changes_between_members_as_percent_of_their_mean_size": 100.0}, "TASK against HSE06": {"on_each_member's_sign": {"agree": 2, "disagree": 0, "too_close_to_tell": 1}, "on_each_pair's_order": {"agree": 0, "disagree": 0, "too_close_to_tell": 3}, "mean_difference": -0.333, "mean_absolute_difference_as_percent_of_the_mean_size": 50.0, "mean_absolute_difference_in_changes_between_members_as_percent_of_their_mean_size": 100.0}, "LAK against HSE06": {"on_each_member's_sign": {"agree": 2, "disagree": 0, "too_close_to_tell": 1}, "on_each_pair's_order": {"agree": 0, "disagree": 0, "too_close_to_tell": 3}, "mean_difference": -0.333, "mean_absolute_difference_as_percent_of_the_mean_size": 50.0, "mean_absolute_difference_in_changes_between_members_as_percent_of_their_mean_size": 100.0}}}, {"quantity": "the gap between the cell's own filled and empty bands, at the undoped lattice, in eV", "methods_and_checks": ["Plane-wave PAW calculations in VASP 6.6.1 (our patched build) of ordered supercells with the undoped lattice, on r²SCAN's structures (with rVV10 in a layered host), with no spin–orbit coupling. Our own script unfolds their bands onto the host's. It's over the k-points that were run, and counts the dopant's own bands. It's negative where they overlap, and isn't given where the carriers are clearly free or a band is partly filled."], "members": [{"member": "Ti", "note": "In r²SCAN, TASK and LAK its carriers are neither clearly free nor clearly bound. In HSE06, r²SCAN, TASK and LAK a band edge isn't well defined.", "HSE06": 0.338, "r²SCAN": 0.072, "TASK": 0.117, "LAK": 0.097}, {"member": "V", "note": "In HSE06 and TASK it has a moment. In HSE06 a band edge isn't well defined. In r²SCAN and LAK it mixes so much with the band that its mass is rough.", "HSE06": 0.246}, {"member": "Nb"}, {"member": "Ta"}, {"member": "Re", "note": "It lowers its site's symmetry to the point group mm2. Another site or form lies close, and the other methods might prefer it. In HSE06 and LAK it has a moment. In HSE06, r²SCAN, TASK and LAK its carriers are neither clearly free nor clearly bound. In HSE06, r²SCAN, TASK and LAK a band edge isn't well defined.", "LAK": -0.102}]}, {"quantity": "the change in the gap between the host's band edges, at the undoped lattice, in eV", "methods_and_checks": ["Plane-wave PAW calculations in VASP 6.6.1 (our patched build) of ordered supercells with the undoped lattice, on r²SCAN's structures (with rVV10 in a layered host), with no spin–orbit coupling. Our own script unfolds their bands onto the host's. None of these functionals has the carriers' dynamical screening, which narrows a real doped crystal's gap, and only the hybrid has part of their exchange. The gap's narrowing by carriers missed our check: for Si in β-Ga₂O₃ and Zn in GaAs, HSE06 gave only about 12% of that inferred from measurements, and the meta-GGAs about 5%. For 11 isovalent dopants in tetrahedral hosts and In₂O₃, HSE06's change of gap, with the lattice free, always had the measured sign, and a median error of 0.02 eV, or 18% (15 to 34% in the meta-GGAs). It missed our check on the differences between one host's dopants. The array's shape matters. For 147 dopants in two shapes of cell, scaled to one concentration, r²SCAN's change of gap differed by a median of 0.012 eV (28% of it), and for one in ten by over 0.04 eV, or more than its own size. The edges are the host's own, at Γ and at 0.54 of the way from Γ to K, and each is the mean of any states that the dopant splits, at one k-point of the cell. Its own states, a split-off one or another valley may lie further into the gap."], "members": [{"member": "Ti", "note": "In r²SCAN, TASK and LAK its carriers are neither clearly free nor clearly bound. In HSE06, r²SCAN, TASK and LAK a band edge isn't well defined."}, {"member": "V", "note": "In HSE06 and TASK it has a moment. In HSE06 a band edge isn't well defined. In r²SCAN and LAK it mixes so much with the band that its mass is rough.", "r²SCAN": -0.127, "TASK": -0.169, "LAK": -0.142}, {"member": "Nb", "HSE06": -0.173, "r²SCAN": -0.086, "TASK": -0.109, "LAK": -0.096}, {"member": "Ta", "HSE06": -0.17, "r²SCAN": -0.091, "TASK": -0.118, "LAK": -0.104}, {"member": "Re", "note": "It lowers its site's symmetry to the point group mm2. Another site or form lies close, and the other methods might prefer it. In HSE06 and LAK it has a moment. In HSE06, r²SCAN, TASK and LAK its carriers are neither clearly free nor clearly bound. In HSE06, r²SCAN, TASK and LAK a band edge isn't well defined."}], "agreement": {"margin": 0.01, "all methods": {"on_each_member's_sign": {"agree": 3, "disagree": 0}, "on_each_pair's_order": {"agree": 2, "disagree": 0, "too_close_to_tell": 1}}, "TASK against r²SCAN": {"on_each_member's_sign": {"agree": 3, "disagree": 0}, "on_each_pair's_order": {"agree": 2, "disagree": 0, "too_close_to_tell": 1}, "mean_difference": -0.0307, "mean_absolute_difference_as_percent_of_the_mean_size": 30.3, "mean_absolute_difference_in_changes_between_members_as_percent_of_their_mean_size": 46.3}, "LAK against r²SCAN": {"on_each_member's_sign": {"agree": 3, "disagree": 0}, "on_each_pair's_order": {"agree": 2, "disagree": 0, "too_close_to_tell": 1}, "mean_difference": -0.0127, "mean_absolute_difference_as_percent_of_the_mean_size": 12.5, "mean_absolute_difference_in_changes_between_members_as_percent_of_their_mean_size": 12.2}, "HSE06 against r²SCAN": {"on_each_member's_sign": {"agree": 2, "disagree": 0}, "on_each_pair's_order": {"agree": 0, "disagree": 0, "too_close_to_tell": 1}, "mean_difference": -0.083, "mean_absolute_difference_as_percent_of_the_mean_size": 93.8, "mean_absolute_difference_in_changes_between_members_as_percent_of_their_mean_size": null}}}, {"quantity": "the change in the gap once the lattice is free, in eV", "methods_and_checks": ["Plane-wave PAW calculations in VASP 6.6.1 (our patched build) of ordered supercells with the undoped lattice, on r²SCAN's structures (with rVV10 in a layered host), with no spin–orbit coupling. Our own script unfolds their bands onto the host's. None of these functionals has the carriers' dynamical screening, which narrows a real doped crystal's gap, and only the hybrid has part of their exchange. The gap's narrowing by carriers missed our check: for Si in β-Ga₂O₃ and Zn in GaAs, HSE06 gave only about 12% of that inferred from measurements, and the meta-GGAs about 5%. For 11 isovalent dopants in tetrahedral hosts and In₂O₃, HSE06's change of gap, with the lattice free, always had the measured sign, and a median error of 0.02 eV, or 18% (15 to 34% in the meta-GGAs). It missed our check on the differences between one host's dopants. The array's shape matters. For 147 dopants in two shapes of cell, scaled to one concentration, r²SCAN's change of gap differed by a median of 0.012 eV (28% of it), and for one in ten by over 0.04 eV, or more than its own size. The edges are the host's own, at Γ and at 0.54 of the way from Γ to K, and each is the mean of any states that the dopant splits, at one k-point of the cell. Its own states, a split-off one or another valley may lie further into the gap. To that is added the undoped host's change of gap, in r²SCAN+rVV10, under the strain that would free the doped cell."], "members": [{"member": "Ti", "note": "In r²SCAN, TASK and LAK its carriers are neither clearly free nor clearly bound. In HSE06, r²SCAN, TASK and LAK a band edge isn't well defined."}, {"member": "V", "note": "In HSE06 and TASK it has a moment. In HSE06 a band edge isn't well defined. In r²SCAN and LAK it mixes so much with the band that its mass is rough.", "r²SCAN": -0.179, "TASK": -0.22, "LAK": -0.193}, {"member": "Nb", "HSE06": -0.225, "r²SCAN": -0.138, "TASK": -0.16, "LAK": -0.148}, {"member": "Ta", "HSE06": -0.222, "r²SCAN": -0.143, "TASK": -0.17, "LAK": -0.156}, {"member": "Re", "note": "It lowers its site's symmetry to the point group mm2. Another site or form lies close, and the other methods might prefer it. In HSE06 and LAK it has a moment. In HSE06, r²SCAN, TASK and LAK its carriers are neither clearly free nor clearly bound. In HSE06, r²SCAN, TASK and LAK a band edge isn't well defined."}], "agreement": {"margin": 0.01, "all methods": {"on_each_member's_sign": {"agree": 3, "disagree": 0}, "on_each_pair's_order": {"agree": 2, "disagree": 0, "too_close_to_tell": 1}}, "TASK against r²SCAN": {"on_each_member's_sign": {"agree": 3, "disagree": 0}, "on_each_pair's_order": {"agree": 2, "disagree": 0, "too_close_to_tell": 1}, "mean_difference": -0.03, "mean_absolute_difference_as_percent_of_the_mean_size": 19.6, "mean_absolute_difference_in_changes_between_members_as_percent_of_their_mean_size": 46.3}, "LAK against r²SCAN": {"on_each_member's_sign": {"agree": 3, "disagree": 0}, "on_each_pair's_order": {"agree": 2, "disagree": 0, "too_close_to_tell": 1}, "mean_difference": -0.0123, "mean_absolute_difference_as_percent_of_the_mean_size": 8.0, "mean_absolute_difference_in_changes_between_members_as_percent_of_their_mean_size": 9.8}, "HSE06 against r²SCAN": {"on_each_member's_sign": {"agree": 2, "disagree": 0}, "on_each_pair's_order": {"agree": 0, "disagree": 0, "too_close_to_tell": 1}, "mean_difference": -0.083, "mean_absolute_difference_as_percent_of_the_mean_size": 59.1, "mean_absolute_difference_in_changes_between_members_as_percent_of_their_mean_size": null}}}, {"quantity": "the lattice's mean linear strain over the dopants' density, in Å³", "methods_and_checks": [{"for": ["Ti", "V", "Nb", "Ta"], "about": "r²SCAN+rVV10 in VASP 6.6.1 (our patched build): the stress of an ordered supercell, relaxed at the undoped lattice, over the host's stiffness. Against measured lattices, for 17 dopants in Si, Ge, diamond, GaAs, GaSb and two oxides, the median error in the strain over the dopants' density was 0.25 Å³, or 9%, with every sign right, which passed our check. In those oxides, Nb's in SrTiO₃ was 1% too large, and Sn's in In₂O₃ 37% too small. It has no layered host. "}, {"for": ["Re"], "about": "r²SCAN+rVV10 in VASP 6.6.1 (our patched build): the stress of an ordered supercell, relaxed at the undoped lattice, over the host's stiffness. Against measured lattices, for 17 dopants in Si, Ge, diamond, GaAs, GaSb and two oxides, the median error in the strain over the dopants' density was 0.25 Å³, or 9%, with every sign right, which passed our check. In those oxides, Nb's in SrTiO₃ was 1% too large, and Sn's in In₂O₃ 37% too small. It has no layered host. "}], "members": [{"member": "Ti", "note": "In r²SCAN, TASK and LAK its carriers are neither clearly free nor clearly bound. In HSE06, r²SCAN, TASK and LAK a band edge isn't well defined.", "r²SCAN+rVV10": 0.78}, {"member": "V", "note": "In HSE06 and TASK it has a moment. In HSE06 a band edge isn't well defined. In r²SCAN and LAK it mixes so much with the band that its mass is rough.", "r²SCAN+rVV10": -0.97}, {"member": "Nb", "r²SCAN+rVV10": 0.69}, {"member": "Ta", "r²SCAN+rVV10": 0.64}, {"member": "Re", "note": "It lowers its site's symmetry to the point group mm2. Another site or form lies close, and the other methods might prefer it. In HSE06 and LAK it has a moment. In HSE06, r²SCAN, TASK and LAK its carriers are neither clearly free nor clearly bound. In HSE06, r²SCAN, TASK and LAK a band edge isn't well defined.", "r²SCAN+rVV10": -0.41}]}, {"quantity": "the strain across c over the dopants' density, in Å³", "methods_and_checks": [{"for": ["Ti", "V", "Nb", "Ta"], "about": "r²SCAN+rVV10 in VASP 6.6.1 (our patched build): the stress of an ordered supercell, relaxed at the undoped lattice, over the host's stiffness. Against measured lattices, for 17 dopants in Si, Ge, diamond, GaAs, GaSb and two oxides, the median error in the strain over the dopants' density was 0.25 Å³, or 9%, with every sign right, which passed our check. In those oxides, Nb's in SrTiO₃ was 1% too large, and Sn's in In₂O₃ 37% too small. It has no layered host. "}, {"for": ["Re"], "about": "r²SCAN+rVV10 in VASP 6.6.1 (our patched build): the stress of an ordered supercell, relaxed at the undoped lattice, over the host's stiffness. Against measured lattices, for 17 dopants in Si, Ge, diamond, GaAs, GaSb and two oxides, the median error in the strain over the dopants' density was 0.25 Å³, or 9%, with every sign right, which passed our check. In those oxides, Nb's in SrTiO₃ was 1% too large, and Sn's in In₂O₃ 37% too small. It has no layered host. "}], "members": [{"member": "Ti", "note": "In r²SCAN, TASK and LAK its carriers are neither clearly free nor clearly bound. In HSE06, r²SCAN, TASK and LAK a band edge isn't well defined.", "r²SCAN+rVV10": 3.8}, {"member": "V", "note": "In HSE06 and TASK it has a moment. In HSE06 a band edge isn't well defined. In r²SCAN and LAK it mixes so much with the band that its mass is rough.", "r²SCAN+rVV10": 1.09}, {"member": "Nb", "r²SCAN+rVV10": 3.39}, {"member": "Ta", "r²SCAN+rVV10": 3.32}, {"member": "Re", "note": "It lowers its site's symmetry to the point group mm2. Another site or form lies close, and the other methods might prefer it. In HSE06 and LAK it has a moment. In HSE06, r²SCAN, TASK and LAK its carriers are neither clearly free nor clearly bound. In HSE06, r²SCAN, TASK and LAK a band edge isn't well defined.", "r²SCAN+rVV10": -0.8}]}, {"quantity": "the strain along c over the dopants' density, in Å³", "methods_and_checks": [{"for": ["Ti", "V", "Nb", "Ta"], "about": "r²SCAN+rVV10 in VASP 6.6.1 (our patched build): the stress of an ordered supercell, relaxed at the undoped lattice, over the host's stiffness. Against measured lattices, for 17 dopants in Si, Ge, diamond, GaAs, GaSb and two oxides, the median error in the strain over the dopants' density was 0.25 Å³, or 9%, with every sign right, which passed our check. In those oxides, Nb's in SrTiO₃ was 1% too large, and Sn's in In₂O₃ 37% too small. It has no layered host. "}, {"for": ["Re"], "about": "r²SCAN+rVV10 in VASP 6.6.1 (our patched build): the stress of an ordered supercell, relaxed at the undoped lattice, over the host's stiffness. Against measured lattices, for 17 dopants in Si, Ge, diamond, GaAs, GaSb and two oxides, the median error in the strain over the dopants' density was 0.25 Å³, or 9%, with every sign right, which passed our check. In those oxides, Nb's in SrTiO₃ was 1% too large, and Sn's in In₂O₃ 37% too small. It has no layered host. "}], "members": [{"member": "Ti", "note": "In r²SCAN, TASK and LAK its carriers are neither clearly free nor clearly bound. In HSE06, r²SCAN, TASK and LAK a band edge isn't well defined.", "r²SCAN+rVV10": -5.26}, {"member": "V", "note": "In HSE06 and TASK it has a moment. In HSE06 a band edge isn't well defined. In r²SCAN and LAK it mixes so much with the band that its mass is rough.", "r²SCAN+rVV10": -5.09}, {"member": "Nb", "r²SCAN+rVV10": -4.72}, {"member": "Ta", "r²SCAN+rVV10": -4.74}, {"member": "Re", "note": "It lowers its site's symmetry to the point group mm2. Another site or form lies close, and the other methods might prefer it. In HSE06 and LAK it has a moment. In HSE06, r²SCAN, TASK and LAK its carriers are neither clearly free nor clearly bound. In HSE06, r²SCAN, TASK and LAK a band edge isn't well defined.", "r²SCAN+rVV10": 0.38}]}, {"quantity": "the holes' optical mass, in free electron masses", "methods_and_checks": ["Plane-wave PAW calculations in VASP 6.6.1 (our patched build) of ordered supercells with the undoped lattice, on r²SCAN's structures (with rVV10 in a layered host), with no spin–orbit coupling. Our own script unfolds their bands onto the host's. The masses missed our check against measured plasma energies: for 10 pairs of host and dopant, HSE06's median error was 32%, and the meta-GGAs' 19 to 34%. In HSE06, Mo in In₂O₃ got no mass, and counts as a miss. P in Ge was within 1%, Sn in In₂O₃ about 10% too light, C in GaAs 45% too heavy, and Nb in SrTiO₃ 65% too light. Two labs' masses for Al in ZnO themselves differ by a factor of 1.8. Between two shapes of cell, for 120 donors and acceptors in r²SCAN, the dopant's effect on the Fermi level differed by a median of 0.006 eV (2% of its depth), and for one in ten by over 0.04 eV (9%). Its effect on the mass differed by under 4% of the mass for nine in ten."], "members": [{"member": "V", "note": "In HSE06 and TASK it has a moment. In HSE06 a band edge isn't well defined. In r²SCAN and LAK it mixes so much with the band that its mass is rough.", "r²SCAN": 1.04, "LAK": 1.0}, {"member": "Nb", "HSE06": 0.82, "r²SCAN": 0.942, "TASK": 0.888, "LAK": 0.922}, {"member": "Ta", "HSE06": 0.791, "r²SCAN": 0.917, "TASK": 0.862, "LAK": 0.898}], "agreement": {"margin": 0.08, "all methods": {"on_each_member's_sign": {"agree": 3, "disagree": 0}, "on_each_pair's_order": {"agree": 1, "disagree": 0, "too_close_to_tell": 2}}, "LAK against r²SCAN": {"on_each_member's_sign": {"agree": 3, "disagree": 0}, "on_each_pair's_order": {"agree": 1, "disagree": 0, "too_close_to_tell": 2}, "mean_difference": -0.0263, "mean_absolute_difference_as_percent_of_the_mean_size": 2.7, "mean_absolute_difference_in_changes_between_members_as_percent_of_their_mean_size": 17.1}, "HSE06 against r²SCAN": {"on_each_member's_sign": {"agree": 2, "disagree": 0}, "on_each_pair's_order": {"agree": 0, "disagree": 0, "too_close_to_tell": 1}, "mean_difference": -0.124, "mean_absolute_difference_as_percent_of_the_mean_size": 13.3, "mean_absolute_difference_in_changes_between_members_as_percent_of_their_mean_size": null}, "TASK against r²SCAN": {"on_each_member's_sign": {"agree": 2, "disagree": 0}, "on_each_pair's_order": {"agree": 0, "disagree": 0, "too_close_to_tell": 1}, "mean_difference": -0.0545, "mean_absolute_difference_as_percent_of_the_mean_size": 5.9, "mean_absolute_difference_in_changes_between_members_as_percent_of_their_mean_size": null}}}, {"quantity": "the holes' optical mass over that of the undoped host's rigid bands with as many, less one, in %", "methods_and_checks": ["Plane-wave PAW calculations in VASP 6.6.1 (our patched build) of ordered supercells with the undoped lattice, on r²SCAN's structures (with rVV10 in a layered host), with no spin–orbit coupling. Our own script unfolds their bands onto the host's. Between two shapes of cell, for 120 donors and acceptors in r²SCAN, the dopant's effect on the Fermi level differed by a median of 0.006 eV (2% of its depth), and for one in ten by over 0.04 eV (9%). Its effect on the mass differed by under 4% of the mass for nine in ten."], "members": [{"member": "V", "note": "In HSE06 and TASK it has a moment. In HSE06 a band edge isn't well defined. In r²SCAN and LAK it mixes so much with the band that its mass is rough.", "r²SCAN": 16.0, "LAK": 15.0}, {"member": "Nb", "HSE06": -1.0, "r²SCAN": 5.0, "TASK": 3.0, "LAK": 6.0}, {"member": "Ta", "HSE06": -5.0, "r²SCAN": 2.0, "TASK": 0.0, "LAK": 3.0}], "agreement": {"margin": 8.0, "all methods": {"on_each_member's_sign": {"agree": 1, "disagree": 0, "too_close_to_tell": 2}, "on_each_pair's_order": {"agree": 2, "disagree": 0, "too_close_to_tell": 1}}, "LAK against r²SCAN": {"on_each_member's_sign": {"agree": 1, "disagree": 0, "too_close_to_tell": 2}, "on_each_pair's_order": {"agree": 2, "disagree": 0, "too_close_to_tell": 1}, "mean_difference": 0.333, "mean_absolute_difference_as_percent_of_the_mean_size": null, "mean_absolute_difference_in_changes_between_members_as_percent_of_their_mean_size": 14.3}, "HSE06 against r²SCAN": {"on_each_member's_sign": {"agree": 0, "disagree": 0, "too_close_to_tell": 2}, "on_each_pair's_order": {"agree": 0, "disagree": 0, "too_close_to_tell": 1}, "mean_difference": -6.5, "mean_absolute_difference_as_percent_of_the_mean_size": null, "mean_absolute_difference_in_changes_between_members_as_percent_of_their_mean_size": null}, "TASK against r²SCAN": {"on_each_member's_sign": {"agree": 0, "disagree": 0, "too_close_to_tell": 2}, "on_each_pair's_order": {"agree": 0, "disagree": 0, "too_close_to_tell": 1}, "mean_difference": -2.0, "mean_absolute_difference_as_percent_of_the_mean_size": null, "mean_absolute_difference_in_changes_between_members_as_percent_of_their_mean_size": null}}}]}